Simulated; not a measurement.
{"formula": "BaZnInGa2", "space_group": "Imm2", "property": "plasma frequency and Fermi velocity", "method": {"name": "r²SCAN", "program": "The DFT code and BoltzTraP2 26.3.1", "known_error": "In our tests on 28 metals, its plasma frequencies missed the measured ones by 13% in the median and were mostly too high, most of all in the magnets Fe and FeSn, at 1.7 and 2.6 times the measured."}, "notes": ["BoltzTraP2 interpolated the bands from 711 irreducible k-points. The sums over the Fermi surface are at 300 K, without spin–orbit coupling. The plasma frequency is Drude's, unscreened. All electrons are taken to have one mean free path λ, which isn't calculated. Correlations that make electrons heavier are left out."], "values": {"plasma_frequency_eV": 5.1, "rms_fermi_velocity_1e5_m_per_s": 8.21, "resistivity_times_mean_free_path_1e-16_ohm_m2": 16.3, "lowest_plasma_frequency_eV": 4.06, "highest_plasma_frequency_eV": 5.58, "resistivity_times_mean_free_path_along_best_axis_1e-16_ohm_m2": 13.9, "resistivity_times_mean_free_path_along_worst_axis_1e-16_ohm_m2": 23.8}, "structure": {"cell": {"a": 4.571, "b": 4.584, "c": 11.363}, "sites": [["Ba", "2a", 0, 0, 0], ["Zn", "2a", 0, 0, 0.3857], ["In", "2b", 0, 0.5, 0.7528], ["Ga", "2a", 0, 0, 0.613], ["Ga", "2b", 0, 0.5, 0.2537]], "relaxed_in": "r²SCAN", "starting_structure": "a calculated one from the Alexandria database"}, "ground_state": {"method": "r²SCAN", "program": "dft", "energy_above_hull_meV_per_atom": 30, "magnetic_order": "none"}, "notes_on_the_results": {"notes": ["The plasma frequency is 5.58 eV along a, 5.53 along b and 4.06 along c, with a root mean square of 5.10. On their own k-mesh, these sums have 0.35 states per eV and atom at the Fermi level.", "The resistivity times λ is 13.9 × 10⁻¹⁶ Ω m² along a, 14.2 along b and 23.8 along c, with a harmonic mean of 16.3."]}, "run_times": {"this_property": ["r²SCAN single point with band energies, 4 runs (5 atoms, 432 k-points): from 21 s (bands at 110 k-points) to 46 s (bands at 320 k-points) on 4 vCPUs (AMD EPYC), summing to 2.4 min.", "r²SCAN single point with band energies (5 atoms, 432 k-points, bands at 711 k-points): 11 s on 16 vCPUs (AMD EPYC).", "BoltzTraP2, band interpolation and Boltzmann transport, 3 runs (5 atoms, 3 bands): from 7 s (110 irreducible k-points) to 11 s (711 irreducible k-points) on 4 vCPUs (Intel Xeon), summing to 26 s.", "Together these used 14 vCPU-minutes."]}}